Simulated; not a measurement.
{"formula": "CsRhUSe3", "space_group": "Cmcm", "property": "orbital make-up of the electronic states", "method": {"name": "r²SCAN+rVV10, with Löwdin's projections of the states", "program": "our DFT code", "known_error": "In our tests on 61 crystals, our DFT code and VASP agreed within 0.05 eV on a centre and 1 point on a share nine times in ten, but another choice of orbitals often changes a share by 10 to 60% of itself, and typically moves a centre by 0.1 eV, or by 0.3 for an early metal's d and 0.7 for a metal's p."}, "notes": ["Our DFT code projects the states on free atoms' orbitals, made orthogonal by Löwdin's method, and our own script averages over energy, so counts and shares are approximate.", "A shell's centre is the mean energy of the middle 80% of its filled states, over all its element's atoms, and its marks are the means around their 10% and 90% points. Its count includes its share of the bonds, so a formally empty shell has one too.", "Energies are from the Fermi level, and states are counted down to −12 eV, or −17 for Cs 5p, U 6d and Se 4p. A shell may have gaps between its marks, so its centre is a mean and needn't be a level. Weight in a distant band can pull a mark far out, and the centre too.", "In reality the 5f states of U are much changed by spin–orbit coupling and by correlation, which are left out, so their figures are only a rough guide.", "Densities of states are of both spins, and are converged to about 5%, except beside narrow peaks and in dips. Those at the Fermi level are averaged over about 0.1 eV, so beside a steep edge they take in its tail.", "The empty d shell of Cs isn't projected on, though those of Ca, Sr and Ba are. So the other atoms' figures take in part of that weight, and can read up to about a fifth higher than they would beside one of those three.", "The rest of the states lies in shells that aren't named, such as most elements' outer s, or in no orbital, as between the atoms. Most metals' empty p shells aren't projected on, so their neighbours' counts and shares take in part of that weight.", "The d shell of U is wide enough to take in part of the neighbours' states, so its weight in the filled states and at the Fermi level can be too high.", "These states are calculated without spin–orbit coupling, which would split Cs 5p and Se 4p.", "The remaining notes are on the crystal's structure and ground state.", "A partly filled 5f shell has several states in r²SCAN, and a calculation can end in one that is up to 0.1 eV per atom above the lowest, with another gap and another ranking of the magnetic orders.", "The ground state's moments on uranium are the spins alone, without the orbital moments that spin–orbit coupling brings. The real moments on uranium, and their order, may be quite different, or they may vanish.", "r²SCAN puts the filled 5f levels of uranium too high and the empty ones too low, which can close a gap.", "r²SCAN+rVV10 can give a metal moments that are too large, or that the real one lacks, and can choose the wrong order."], "caution": "The crystal's structure or ground state is in some doubt; see the notes after the results.", "structure": {"cell": {"a": 3.834, "b": 16.452, "c": 10.446}, "sites": [["Cs", "4c", 0, 0.2563, 0.25], ["Rh", "4c", 0, 0.53, 0.25], ["U", "4a", 0, 0, 0], ["Se", "4c", 0, 0.9384, 0.25], ["Se", "8f", 0, 0.3784, 0.5551]], "relaxed_in": "r²SCAN+rVV10", "starting_structure": "a calculated one from the Alexandria database"}, "values": {"filled_shells": {"Cs 5p": {"electrons_per_atom": 6.0, "centre_eV": -9.03, "lower_mark_eV": -9.6, "upper_mark_eV": -8.5}, "Rh 4d": {"electrons_per_atom": 8.1, "centre_eV": -2.33, "lower_mark_eV": -4.5, "upper_mark_eV": -0.5}, "U 6d": {"electrons_per_atom": 2.8, "centre_eV": null, "lower_mark_eV": null, "upper_mark_eV": -0.9}, "U 5f": {"electrons_per_atom": 2.9, "centre_eV": -0.97, "lower_mark_eV": -2.9, "upper_mark_eV": -0.3}, "Se 4p": {"electrons_per_atom": 4.4, "centre_eV": -3.24, "lower_mark_eV": -5.0, "upper_mark_eV": -1.2}}, "states_at_the_fermi_level_per_eV_per_atom": 0.33, "mean_states_per_eV_per_atom_in_ranges_from_the_fermi_level": {"−1.5 to 0 eV": 0.85, "−0.3 to 0 eV": 0.39, "0 to 0.3 eV": 0.36, "0 to 1.5 eV": 0.91}, "shares_at_the_fermi_level_percent": {"U 5f": 48, "Rh 4d": 32, "Se 4p": 13, "U 6d": 4, "the rest": 2}, "states_at_the_fermi_level_per_eV_per_atom_of_its_element": {"Rh 4d": 0.64, "U 6d": 0.074, "U 5f": 0.96, "Se 4p": 0.087}}, "ground_state": {"method": "r²SCAN+rVV10", "program": "our DFT code", "energy_above_hull_meV_per_atom": 29, "magnetic_order": "antiferromagnetic", "kind_of_order_is_decided_in_this_method": false}, "notes_on_the_results": {"notes": ["Part of U 6d lies far down, among the s bands, which pull its lower mark down to −12.6 eV, and can pull its centre too, which comes out at −4.04 eV, so neither is given as a value.", "Within 1.5 eV of the Fermi level the density of states, per eV and atom and averaged over about 0.1 eV, is highest (2.08) at the upper end of that range. Within 1.5 eV of the Fermi level it is lowest (0.33) at the Fermi level.", "The remaining notes are on the crystal's structure and ground state.", "The magnetic order is undecided, since the lowest states are too close to rank with confidence."]}, "run_times": {"this_property": ["Our DFT code, r²SCAN+rVV10 single point with density of states (24 atoms, 108 k-points, 476-point k-mesh for the density of states, spin-polarised): 14 min on 16 vCPUs (Intel Xeon)."]}}